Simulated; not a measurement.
{"material": "amorphous SiO₂/largely crystalline HfO₂ with an oxide layer of 75% Ba and 25% Ca", "family": "dipole layers between amorphous silica and largely crystalline hafnia", "design": {"dopant": "Ca", "codopant": "Ba", "share": 75}, "added_cations_1e14_per_cm2": {"Ba": 5.44, "Ca": 1.81}, "method": "Learned potentials made this structure. NEP89 quenched the two films, and PET-MAD relaxed them, and then, with every mass set to 25 u, melted the middle of the stack at 5000 K, held it at 3200 K for 4.5 ps, cooled it to 1400 K in 9 ps and then to 100 K, and relaxed it. r²SCAN at 500 eV (PAW, Γ point, dipole correction) then relaxed it for up to 12 steps, towards 0.12 eV/Å. Atoms tagged 0 stayed where the potentials put them, and those tagged 2 moved as one body. The undoped stacks' and crystalline oxides' values were calculated beforehand in the DFT code, with the same PAW files. A threshold shift is the vacuum step of a blank, which is the same stack with a layer of HfO₂, less this stack's.", "check_against_measurements": "This method missed its check: for six elements, differences between mean shifts were 0.32 V off, where 0.25 was allowed and predicting no change gives 0.44. That supports a large change's direction, and not its size. The other quantities are unchecked. No measured shift was compared for Ba. No measured shift was compared for Ca.", "limits": "There is no silicon channel, gate metal or fixed charge, and the layer was put at the interface by hand. The potentials have no explicit long-range electrostatics. PET-MAD's energies favour large dipoles more than r²SCAN's do, so it probably exaggerates differences between layers. The slab's free faces can set its gap. The melt's height is fixed by an assumed volume for each oxide, which the added thickness mostly repeats.", "note": "This is one small glass. Its step scatters from glass to glass by 0.6 to 1.2 V, depending on the layer, so only the mean of many is a prediction. A state's shares are as the DFT code divides it among the atoms, and another division would give other shares.", "zero_of_the_shifts": "The blank only adds HfO₂ to HfO₂, which should shift nothing, yet its vacuum step lies 0.26 ± 0.05 V from that of the stack with no layer, for an unknown cause. So the zero of these shifts is unsure by about that much, and those from the blank were mostly more negative than the measured ones.", "threshold_shift_of_all_cells_V": {"mean": -1.33, "standard_error": 0.085, "cells": 128, "mean_from_the_stack_with_no_layer": -1.065}, "r2SCAN": {"vacuum_step_hafnia_less_silica_eV": -1.952, "slab_gap_eV": 3.424, "highest_filled_state_shares": {"Si": 0.01, "O": 0.93, "Hf": 0.02, "Ca": 0.02, "Ba": 0.02}, "lowest_empty_state_shares": {"Si": 0.0, "O": 0.39, "Hf": 0.61, "Ca": 0.0, "Ba": 0.0}, "threshold_shift_V": 0.157, "largest_force_left_eV_per_angstrom": 0.392, "dopants": {"Ba": {"effective_coordination_number": 5.31, "oxygen_bond_angstrom": 2.709, "share_of_its_oxygens_on_Si": 0.5, "share_of_its_oxygens_on_Hf": 0.55}, "Ca": {"effective_coordination_number": 4.02, "oxygen_bond_angstrom": 2.282, "share_of_its_oxygens_on_Si": 0.12, "share_of_its_oxygens_on_Hf": 0.88}}, "Si_O_Si_bridges": 44, "oxygens_on_one_Si": 8, "O_O_bonds": 0}, "structure_from_the_learned_potentials": {"cell_angstrom": [10.5, 10.5, 29.0], "elements": "Si O O Si O O Si O O O O O O O O O O O Si Si O Si O O O O Si Si O O Si O O Si Si O Si O Si Si O O O O Si Si O O O O O O O Si Si O O O Si Si Si O O Si O O O Si O O O Si O O O O Hf O O O O Hf O O O O Hf O O O O O O Hf O Hf O O Hf O O O O Hf Hf Hf Hf Hf O Hf Hf Hf Hf O Hf Hf Hf O Hf O O O O Hf O Hf O O O O O O O O O O Hf O O Hf O Hf O O O Ca O Ba O O O Ba O O Ba O Ba Ba Ba Ca", "tags": "0010011010001101100100001001101110110010011110000110110111001001011101011112112111121122221212222122122211212111212211221112211122121222112221121111111111111111", "positions_angstrom": [[9.808, 4.388, 5.839], [6.827, 3.411, 7.633], [6.774, 6.734, 11.69], [0.954, 9.727, 6.286], [6.502, 7.398, 5.291], [3.303, 4.786, 10.569], [2.999, 4.512, 9.056], [2.878, 5.903, 8.195], [7.953, 7.276, 9.63], [0.759, 0.532, 5.301], [5.803, 4.938, 5.842], [9.678, 7.114, 7.294], [5.154, 6.952, 9.559], [4.354, 1.118, 11.408], [9.866, 4.404, 7.454], [3.094, 8.287, 9.234], [9.908, 0.71, 11.518], [4.779, 7.23, 7.128], [6.358, 0.833, 6.274], [8.516, 0.081, 10.945], [8.28, 4.0, 5.445], [10.03, 7.358, 5.731], [0.396, 3.266, 5.346], [7.738, 0.859, 7.173], [6.548, 4.808, 9.855], [0.888, 8.255, 5.605], [6.811, 3.658, 6.036], [8.028, 7.675, 12.305], [3.374, 7.925, 11.992], [4.859, 0.7, 6.991], [0.039, 4.168, 8.966], [9.323, 6.73, 12.003], [6.037, 2.28, 9.799], [3.263, 0.778, 7.425], [5.852, 3.596, 8.916], [1.823, 1.974, 11.125], [3.914, 7.117, 8.471], [10.159, 9.804, 7.308], [5.849, 1.836, 11.357], [6.037, 6.415, 6.486], [4.265, 3.652, 8.452], [10.43, 2.823, 12.77], [7.191, 0.861, 11.5], [1.584, 3.78, 8.722], [3.154, 8.235, 13.622], [0.844, 1.93, 6.151], [7.196, 6.24, 7.644], [6.655, 10.052, 5.293], [10.175, 5.834, 5.165], [2.246, 10.0, 10.958], [10.317, 5.494, 9.896], [2.39, 1.992, 6.714], [1.009, 7.679, 10.733], [2.952, 0.894, 10.604], [7.415, 8.677, 5.688], [7.72, 7.796, 13.867], [10.007, 2.973, 10.048], [3.202, 0.978, 9.018], [9.21, 0.554, 7.82], [8.287, 7.394, 8.063], [0.197, 2.155, 11.35], [6.299, 2.237, 5.43], [8.869, 8.301, 5.043], [2.454, 8.411, 10.746], [10.222, 1.77, 7.351], [3.219, 6.766, 14.379], [8.315, 9.113, 11.591], [6.56, 6.437, 10.088], [7.6, 8.695, 7.33], [8.791, 0.184, 9.347], [2.43, 9.941, 6.955], [0.264, 6.338, 11.278], [4.275, 0.526, 17.987], [4.488, 8.697, 18.787], [5.028, 3.108, 18.985], [6.25, 9.04, 23.945], [6.159, 4.566, 18.315], [2.783, 5.429, 20.311], [2.752, 9.043, 23.947], [7.662, 3.112, 18.652], [8.324, 8.414, 18.776], [9.78, 9.659, 18.071], [6.298, 7.969, 20.123], [4.496, 6.637, 21.943], [0.999, 5.519, 12.396], [1.704, 8.925, 13.854], [4.494, 2.64, 23.519], [9.748, 6.601, 23.904], [0.998, 9.362, 22.134], [2.748, 3.788, 23.957], [9.693, 9.592, 16.123], [6.246, 1.347, 23.89], [9.964, 2.752, 19.579], [2.748, 10.477, 22.414], [0.99, 1.392, 21.934], [6.25, 10.478, 22.417], [4.494, 1.387, 21.933], [4.663, 5.948, 18.117], [9.749, 10.481, 22.42], [9.75, 9.045, 23.952], [9.736, 5.73, 20.255], [4.499, 9.36, 22.128], [7.998, 1.391, 21.938], [4.5, 7.894, 23.524], [1.004, 1.483, 19.858], [8.138, 1.541, 19.782], [0.996, 2.639, 23.524], [2.585, 9.371, 18.488], [6.243, 3.788, 23.947], [1.15, 6.428, 19.7], [7.918, 6.757, 19.861], [9.538, 4.228, 18.182], [8.001, 7.894, 23.524], [6.217, 8.886, 16.74], [6.246, 5.228, 22.423], [2.747, 5.229, 22.429], [4.431, 6.947, 19.84], [0.83, 5.251, 18.048], [0.999, 7.896, 23.529], [9.746, 1.349, 23.895], [0.993, 0.354, 18.194], [2.543, 2.576, 19.42], [2.806, 9.153, 16.568], [9.748, 5.231, 22.43], [8.002, 6.64, 21.942], [4.331, 0.04, 15.828], [9.704, 0.196, 20.226], [6.261, 0.499, 20.154], [7.999, 4.114, 22.137], [8.002, 9.362, 22.132], [6.297, 5.46, 20.283], [2.748, 6.6, 23.9], [7.998, 0.425, 18.115], [2.744, 1.346, 23.885], [0.997, 4.115, 22.142], [6.251, 6.598, 23.895], [6.394, 9.395, 18.619], [6.138, 0.81, 15.448], [4.494, 4.111, 22.132], [7.996, 2.642, 23.524], [9.746, 3.79, 23.956], [4.299, 1.492, 19.737], [2.696, 0.146, 20.293], [0.994, 6.642, 21.946], [8.007, 5.654, 18.145], [7.569, 9.621, 15.155], [3.11, 1.518, 15.42], [0.858, 0.718, 14.579], [9.487, 3.337, 16.513], [5.965, 3.022, 12.399], [4.36, 9.172, 14.247], [0.846, 7.369, 15.619], [6.0, 4.198, 16.394], [0.647, 8.154, 18.385], [5.529, 6.776, 15.512], [2.572, 7.858, 19.899], [3.043, 3.598, 17.198], [8.232, 4.156, 12.264], [3.101, 4.326, 12.832], [7.356, 2.386, 16.373]]}, "structure_after_r2SCAN": {"cell_angstrom": [10.5, 10.5, 29.0], "elements": "Si O O Si O O Si O O O O O O O O O O O Si Si O Si O O O O Si Si O O Si O O Si Si O Si O Si Si O O O O Si Si O O O O O O O Si Si O O O Si Si Si O O Si O O O Si O O O Si O O O O Hf O O O O Hf O O O O Hf O O O O O O Hf O Hf O O Hf O O O O Hf Hf Hf Hf Hf O Hf Hf Hf Hf O Hf Hf Hf O Hf O O O O Hf O Hf O O O O O O O O O O Hf O O Hf O Hf O O O Ca O Ba O O O Ba O O Ba O Ba Ba Ba Ca", "tags": "0010011010001101100100001001101110110010011110000110110111001001011101011112112111121122221212222122122211212111212211221112211122121222112221121111111111111111", "positions_angstrom": [[9.808, 4.388, 5.839], [6.827, 3.411, 7.633], [6.709, 6.778, 11.662], [0.954, 9.727, 6.286], [6.502, 7.398, 5.291], [3.236, 4.738, 10.568], [2.99, 4.501, 9.041], [2.878, 5.903, 8.195], [7.931, 7.283, 9.629], [0.759, 0.532, 5.301], [5.803, 4.938, 5.842], [9.678, 7.114, 7.294], [5.128, 6.985, 9.57], [4.343, 1.27, 11.441], [9.866, 4.404, 7.454], [3.075, 8.322, 9.136], [9.847, 0.79, 11.528], [4.779, 7.23, 7.128], [6.358, 0.833, 6.274], [8.477, 0.136, 10.93], [8.28, 4.0, 5.445], [10.03, 7.358, 5.731], [0.396, 3.266, 5.346], [7.738, 0.859, 7.173], [6.502, 4.824, 9.826], [0.888, 8.255, 5.605], [6.811, 3.658, 6.036], [8.019, 7.664, 12.163], [3.221, 7.718, 11.833], [4.859, 0.7, 6.991], [0.06, 4.143, 8.917], [9.308, 6.754, 11.848], [6.054, 2.3, 9.832], [3.263, 0.778, 7.425], [5.851, 3.595, 8.916], [1.792, 1.941, 11.036], [3.914, 7.117, 8.471], [10.159, 9.804, 7.308], [5.879, 1.934, 11.406], [6.037, 6.415, 6.486], [4.265, 3.652, 8.452], [10.532, 2.949, 12.64], [7.145, 0.848, 11.555], [1.598, 3.754, 8.657], [2.814, 8.135, 13.4], [0.844, 1.93, 6.151], [7.196, 6.24, 7.644], [6.655, 10.052, 5.293], [10.175, 5.834, 5.165], [2.343, 9.988, 10.957], [10.371, 5.472, 9.833], [2.39, 1.992, 6.714], [0.924, 7.73, 10.543], [2.99, 0.911, 10.597], [7.415, 8.677, 5.688], [7.859, 7.723, 13.76], [10.005, 2.941, 9.936], [3.248, 0.972, 9.016], [9.21, 0.554, 7.82], [8.287, 7.394, 8.063], [0.184, 2.203, 11.246], [6.299, 2.237, 5.43], [8.869, 8.301, 5.043], [2.402, 8.402, 10.625], [10.222, 1.77, 7.351], [2.905, 6.769, 14.304], [8.268, 9.166, 11.593], [6.53, 6.424, 10.062], [7.6, 8.695, 7.33], [8.776, 0.191, 9.347], [2.43, 9.941, 6.955], [0.273, 6.369, 11.154], [4.437, 1.009, 17.172], [3.855, 9.151, 17.959], [4.507, 3.621, 18.569], [5.701, 9.473, 23.119], [5.597, 4.927, 17.638], [2.195, 5.793, 19.457], [2.203, 9.476, 23.121], [7.13, 3.537, 17.84], [7.789, 8.863, 18.056], [9.18, 10.058, 17.264], [5.702, 8.414, 19.288], [3.948, 7.07, 21.117], [0.923, 5.648, 12.397], [1.323, 8.75, 13.404], [3.946, 3.072, 22.693], [9.2, 7.034, 23.078], [0.45, 9.795, 21.308], [2.2, 4.221, 23.131], [9.147, 9.963, 15.355], [5.697, 1.779, 23.064], [9.452, 3.169, 18.615], [2.2, 10.91, 21.588], [0.442, 1.824, 21.108], [5.702, 10.91, 21.591], [3.946, 1.82, 21.108], [4.152, 6.367, 17.36], [9.201, 10.914, 21.594], [9.201, 9.478, 23.126], [9.154, 6.113, 19.412], [3.951, 9.793, 21.302], [7.45, 1.823, 21.112], [3.952, 8.326, 22.698], [0.477, 1.931, 18.997], [7.611, 1.949, 18.974], [0.447, 3.072, 22.698], [1.882, 9.708, 17.751], [5.695, 4.221, 23.121], [0.572, 6.821, 18.897], [7.341, 7.218, 19.06], [8.894, 4.701, 17.319], [7.453, 8.326, 22.698], [5.827, 9.284, 15.958], [5.698, 5.661, 21.597], [2.198, 5.662, 21.604], [3.877, 7.404, 19.032], [0.198, 5.684, 17.188], [0.45, 8.328, 22.703], [9.198, 1.782, 23.069], [0.388, 0.735, 17.39], [2.056, 2.862, 18.367], [2.302, 9.869, 15.879], [9.2, 5.664, 21.604], [7.453, 7.072, 21.116], [4.049, 0.381, 15.124], [9.178, 0.654, 19.43], [5.779, 0.902, 19.433], [7.451, 4.546, 21.311], [7.454, 9.795, 21.306], [5.753, 5.914, 19.503], [2.2, 7.033, 23.074], [7.477, 0.878, 17.309], [2.196, 1.779, 23.059], [0.449, 4.548, 21.316], [5.703, 7.03, 23.069], [5.773, 9.877, 17.795], [5.796, 1.062, 14.468], [3.945, 4.543, 21.306], [7.448, 3.075, 22.698], [9.197, 4.223, 23.13], [3.831, 1.867, 18.906], [2.173, 0.553, 19.426], [0.446, 7.075, 21.12], [7.374, 6.116, 17.319], [7.186, 9.921, 14.214], [2.922, 1.925, 14.658], [0.725, 0.658, 14.166], [8.653, 4.121, 15.488], [6.105, 3.123, 12.43], [3.973, 9.22, 13.832], [-0.009, 7.267, 14.749], [5.235, 4.417, 15.762], [0.094, 8.541, 17.624], [5.399, 7.004, 14.888], [2.003, 8.23, 19.178], [2.546, 4.376, 16.434], [8.402, 4.282, 12.753], [2.968, 4.091, 12.807], [6.642, 2.69, 15.58]]}, "run_times": ["melt and quench of 2 cells with the learned potential PET-MAD, 64 runs (160 atoms): 2,040 to 4,809 s each on 4 vCPUs (AMD EPYC, Intel Xeon).", "r²SCAN relaxation, 128 runs (160 atoms): 93 to 1,182 s each on 16 vCPUs (AMD EPYC, Intel Xeon).", "HSE06 single point, 4 runs (160 atoms): 399 to 710 s each on 16 vCPUs (AMD EPYC, Intel Xeon)."]}